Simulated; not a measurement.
{"formula": "YNi4Cd", "space_group": "F-43m", "property": "phonon-limited electrical resistivity", "method": {"name": "An attempt at harmonic phonons and their coupling to the electrons by linear response in r²SCAN, without spin–orbit coupling, and then at the Boltzmann equation, whose result our own script scales to the converged plasma energy", "program": "dft", "known_error": "In our tests it gave 0.35 to 1.6 times the measured resistivities of 37 compounds, and typically 0.85 times."}, "caution": "Some of these results are doubtful; see the notes after them.", "values": {"resistivity_300K_microohm_cm": null}, "structure": {"cell": {"a": 6.97}, "sites": [["Y", "4a", 0, 0, 0], ["Ni", "16e", 0.6238, 0.6238, 0.6238], ["Cd", "4c", 0.25, 0.25, 0.25]], "relaxed_in": "r²SCAN", "starting_structure": "a calculated one from the Open Quantum Materials Database"}, "ground_state": {"method": "r²SCAN", "program": "dft", "energy_above_hull_meV_per_atom": 0, "magnetic_order": "ferromagnetic", "kind_of_order_is_decided_in_this_method": false}, "notes_on_the_results": {"notes": ["No value is given. The ground state has moments, which a run in PBEsol didn't keep, and this calculation is of the crystal without them.", "The run's numbers follow all the same. They may be far off.", "The DFT code relaxed the crystal again in r²SCAN, where its volume is 0.2% smaller. Linear response gave its harmonic phonons and their coupling to the electrons, on a mesh that stands for a supercell 12 Å wide. The electrons' smearing of 0.4 eV, with which the phonons were calculated, can hide a weak charge-density wave. For the sums over the Fermi surface, the phonons and their coupling were interpolated onto a much denser mesh.", "By the Boltzmann equation, phonons give a perfect crystal 12.0 μΩ cm at 300 K.", "Carriers, in r²SCAN: a plasma energy of 3.69 eV, 0.61 states per eV per atom at the Fermi level, and a root mean square speed of 0.35 × 10⁶ m/s.", "Scattering: λ = 0.13, and λ_tr = 0.14 with each collision counted by how much it turns the current. Half of λ_tr comes from phonons under 18.8 meV. The lifetime, by Drude's formula, is 30.1 fs.", "In μΩ cm, the resistivity is 1207 λ_tr over the square of the plasma energy in eV, times 0.95 for how fully 300 K excites the phonons, and times 0.99 for the rest: the current favours the states that scatter least, and the bands change within kT of the Fermi level. With only the temperature and the phonons' excitation changed, as in Ziman's formula, it rises by 0.367% per K at 300 K, and falls to 1.67 μΩ cm at 77 K, where that formula errs high. Half of the resistivity at 77 K comes from phonons under 18.0 meV.", "The mean free path, weighted by the current, is 11.2 nm. A square wire 8 nm wide along an edge of the cubic cell would have 31.5 μΩ cm, if its walls scatter every electron diffusely. Wires in other directions may differ: in our two tests on cubic metals, they gave up to 7% more in NiAl, and about twice as much in ReO₃.", "By Drude's formula, the resistivity is scaled from the plasma energy on the Fermi surface's mesh to the converged one. The mean free path isn't scaled, and its change with the mesh isn't given. With an eighth of the points on the mesh for the Fermi surface, the resistivity comes out 3% lower, and the wire's differs by 1%. The full mesh's density of states is within 3% of the converged one. The phonons' own mesh wasn't refined. At q = (0.5, 0.5, 0.5) in the reciprocal axes of the cell that is given, where a distortion would double the primitive cell, the phonons are merely interpolated, so an instability there could be missed.", "The remaining notes are on the crystal's structure and ground state.", "The magnetic order is undecided, since the lowest states are too close to rank with confidence. DFT often gives a metal weak moments that the real one lacks, so this one's may not be real."]}, "run_times": {"this_property": ["r²SCAN single point, 2 runs (6 atoms): 4 s (5×5×5 k-mesh) and 8 s (1,024 k-points) on 4 vCPUs (AMD EPYC).", "r²SCAN relaxation (6 atoms, 432 k-points, 5 steps): 10 s on 4 vCPUs (AMD EPYC).", "r²SCAN DFPT electron–phonon coupling with its ground state, Boltzmann resistivity and Eliashberg equations (6 atoms, 432 k-points, 16-point q-mesh, 8,192-point fine k- and q-mesh): 13 min on 16 vCPUs (AMD EPYC).", "Together these used 3.4 vCPU-hours."]}}